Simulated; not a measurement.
{"formula": "SrRhP", "space_group": "P2_13", "property": "electric field gradients and quadrupole couplings", "method": {"name": "r²SCAN", "program": "dft", "known_error": "In our tests on 74 crystals, 83 quadrupole couplings of various elements lay typically 10% from the measured ones, and within 25% four times in five, though small ones can be far off."}, "notes": ["The gradients are for atoms at rest. Vzz is the tensor's principal value of largest size. A coupling is the size of eQVzz/h, for the isotope's tabulated quadrupole moment Q (Stone, IAEA, INDC(NDS)-0833, 2021)."], "caution": "Some of these results are doubtful; see the notes after them.", "values": {"sites": {"Sr": {"Vzz_1e21_V_per_m2": -1.99, "asymmetry": 0.0, "Vzz_axis": "along ⟨111⟩ (along its bonds to P and Rh)", "isotope": "87Sr", "quadrupole_coupling_size_MHz": 14.7, "highest_NQR_line_MHz": 2.44}, "Rh": {"Vzz_1e21_V_per_m2": 6.4, "asymmetry": 0.0}, "P": {"Vzz_1e21_V_per_m2": 1.94, "asymmetry": 0.0}}}, "structure": {"cell": {"a": 6.333}, "sites": [["Sr", "4a", 0.1212, 0.1212, 0.1212], ["Rh", "4a", 0.4073, 0.4073, 0.4073], ["P", "4a", 0.8375, 0.8375, 0.8375]], "relaxed_in": "r²SCAN", "starting_structure": "a calculated one, made by putting other elements into a structure from the Materials Project or the Crystallography Open Database and relaxing it with the learned potential PET-OMat"}, "ground_state": {"method": "r²SCAN", "program": "dft", "energy_above_hull_meV_per_atom": 0, "magnetic_order": "none"}, "notes_on_the_results": {"notes": ["Among the atoms of Sr, Vzz lies along 4 different directions.", "At Rh and P, a coarser mesh of k-points may change the gradient by up to a quarter, or by 0.04 × 10²¹ V/m² where it is small."]}, "run_times": {"this_property": ["r²SCAN single point with electric field gradients, 2 runs (12 atoms): 22 s (432 k-points) and 26 s (686 k-points) on 4 vCPUs (AMD EPYC)."]}}